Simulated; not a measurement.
{"reaction": "[TiCl₄(H₂O)₂] + Cl⁻ ⇌ [TiCl₅(H₂O)]⁻ + H₂O", "what": "Binding of Cl⁻, to give Ti(IV) with 5 × chloride, at a net charge of −1", "ligand": {"name": "chloride", "as_a_neutral_molecule": "HCl", "SMILES_without_its_movable_protons,_and_with_its_donors_numbered": "[Cl-:1]"}, "about": "An equilibrium in water at 25 °C and infinite dilution, of the sort that decides what wet etches, cleans and polishes dissolve and keep in solution. A complex here has one central atom, and is given in its lowest form found, with whatever number of bound waters that has. Ions and ligands are crossed to fill series, so many of these species would really precipitate, polymerise or react further, or form too slowly to be seen, and none of that is considered.", "series": ["Binding of Cl⁻, to give M(IV) with 5 × chloride, at a net charge of −1", "Binding of L, with a charge of −1, to give Ti(IV) with 5 × L, at a net charge of −1", "Binding of Cl⁻, to give Ti(IV) with n × chloride, at a net charge of +4 − n"], "method": {"solvent": "There are two models of the water, both inside a continuum. The fuller one gives each solute 12 explicit outer waters, beyond any that are bound to its centre. The other has no outer waters. The continuum has no hydrogen bonds, and hydrates small or highly charged ions too weakly, so without outer waters a reaction that neutralises charge is often too favourable by many powers of ten.", "structures": "The learned potential OrbMol-v2, with a cheap continuum and corrections from DFT, searched the number of bound waters, the donors, the protons' places, the shape and the conformation. The lowest forms were then relaxed in B3LYP-D4 by PySCF, in C-PCM water with SMD's radii, with def2-SVP on H to F, def2-TZVP on heavier atoms (less the main groups' f functions), and diffuse functions on N, chalcogens and halogens. They were ranked by their free energy in ωB97M-V, the main method, less 8 kJ/mol for each bound water, which is our estimate of its gain from outer waters. The lowest was given outer waters, as were any close second and any likely form with one or two more bound waters, which may last only among outer ones. The lowest of those was then taken, by that method and the potential's vibrations, or by DFT's own where those were in doubt. It's used in every method. The model with no outer waters uses the form from which that cluster was begun, which needn't be its own lowest. Except under its clusters, a species is described below as it is with no outer waters.", "outer_waters": "The learned potential searched about 250 arrangements of the outer waters on that form, and B3LYP-D4 relaxed the whole of the likeliest cluster in which the solute keeps its protons and ligands. Its vibrations are from one-sided differences of DFT's forces, less the potential's estimate of their anharmonic error. A solute X has the chemical potential of X(H₂O)₁₂, less that of (H₂O)₁₂ at a twelfth of the liquid's concentration. One minimum so stands for the liquid's many arrangements. Bound waters may come off as it relaxes, which leaves more than 12 outer ones, and those further ones are subtracted at water's own chemical potential. The solute's conformation isn't searched again among the waters, so it may keep an inner hydrogen bond that they would really open. A free ligand, or an ion with only water's ligands, usually has the mean of two or three independent searches. Any CCSD(T) value with outer waters is ωB97M-V's, plus what CCSD(T) changes in the reaction without them, in which each proton is for this counted as H₃O⁺ less H₂O. There is none if a species has another form among the waters.", "free_energies": "All methods share the terms for nuclear motion: a rigid rotor with B3LYP-D4's unscaled harmonic vibrations, from differences of its forces, with Grimme's free-rotor entropy for modes under about 100 cm⁻¹. Small imaginary wavenumbers, which waters' nearly free turns often give, count as real. The terms include the spin's multiplicity and the symmetry number, which for a complex and its clusters is that of its donors on the nearest ideal polyhedron, halved if it's chiral and its ligand isn't. A linear complex has the whole molecule's, if that is larger. Other forms, conformers and orbital degeneracy aren't counted. Solutes are at 1 mol/L, and water is the pure liquid.", "stand_ins": "So it searched again, with a closed-shell element standing in for the centre, for the outer waters of [TiCl₄(H₂O)₂], and for the forms and outer waters of [TiCl₅(H₂O)]⁻. DFT relaxed both results with the real element, and the second was taken if it was clearly lower or a new form.", "energies": "Final energies are single points by PySCF, in the def2-TZVPD basis with density fitting, in SMD's continuum of water at 25 °C, with SMD18's radii for Br and I and at least 2 Å for each metal. Elements past Kr have def2's scalar-relativistic core potentials, and there is no other relativity, no spin–orbit coupling and no counterpoise correction. The second continuum is C-PCM, with 1.2 times the van der Waals radii (1.32 Å for H, and at least 2.4 Å for metals) and no surface tensions. The values in a vacuum are on the same structures. There most ions with two or more negative charges don't bind their last electrons, which only the basis holds in. CCSD(T) is a composite estimate of its basis limit in a vacuum, with ωB97M-V's solvation energy added: Hartree–Fock in quadruple zeta, MP2's correlation extrapolated from triple and quadruple zeta (both by PySCF), and Psi4's DLPNO-CCSD(T) less its local MP2 in triple zeta, with its normal cut-offs, but for a tight one on pairs and looser ones on triples. The bases are jun-cc-pV(n+d)Z for H, B to F and Al to Cl, cc-pwCVnZ for the d block, and aug-cc-pwCVnZ less its highest diffuse shell for the heavier p block, with core potentials from Cu on. The d block's outer cores and the heavier p block's d shells are correlated, and other cores are frozen. On 14 small reactions of ours, the local approximation was 0.014 eV (0.6% of their mean size) from canonical CCSD(T) on average, and at most 0.04 eV (3%), and bound every complex a little too weakly. The local approximation can err more for a metal's oxo ions than for other species. On seven such reactions it was within 0.04 eV of canonical CCSD(T) for four, and off by 1.0, 2.2 and 2.3 powers of ten for the rest, the last being for HMnO₄'s pKa with no outer waters, which it puts at −2.0 against the canonical −4.3 (about 50% off).", "water": "With outer waters, a water molecule's chemical potential is the step from (H₂O)₁₂ to (H₂O)₁₃, by the means of about 16 searches of each. Without them, it's that of one molecule in the continuum, at 55.34 mol/L.", "properties": "Charges, spins and Wiberg's bond orders are of ωB97M-V's orbitals in SMD, in intrinsic atomic orbitals that are built on the free atoms' Hartree–Fock orbitals. The frontier levels are that calculation's too, where the lowest empty one is often a diffuse state, and the dipole is about the centre of mass.", "tests": "Of 464 species that were searched again with twice the starts, 13 came out over 14 kJ/mol lower with outer waters, which is 2.5 powers of ten in a constant, and 13 as much higher. The largest fall was 25 kJ/mol. Of 925 searches of outer waters on ions that had several, 1 ended over 25 kJ/mol above their middle one, or the lower of two. Such a stray is left out, but wouldn't be noticed in a complex with a ligand, which nearly always has only one. In 189 reactions with no outer waters, ωB97M-V/def2-QZVPPD was 2.9 kJ/mol from the main method on average (4.2% of their free energies' mean size). In 189 reactions with no outer waters, ωB97M-V by Psi4 was 0.9 kJ/mol from the main method on average (1.3% of their free energies' mean size).", "runs": "The runs below include those on rival forms, whose warnings needn't apply to the forms that are used."}, "results": [{"model": "with 12 outer waters", "equation": "[TiCl₄(H₂O)₂] + Cl⁻ ⇌ [TiCl₅(H₂O)]⁻ + H₂O", "known_error": "Against 553 binding constants that were measured, or follow from measured constants, ωB97M-V's values with 12 outer waters were 2.5 powers of ten off on average (50% of their mean size), with a mean error of +1.8. The other methods' average misses were: PBE0-D3(BJ) 3.3, r²SCAN-D4 2.9, CCSD(T) 2.5 (on 131). Between like-charged cases that differ only in the ion or the ligand, the 2741 changes were off by 67% of their measured mean size, and 92% of the 1754 of a power of ten or more had the right sign. Within one oxidation state, the 2708 changes were off by 67% of their measured mean size, and 92% of the 1736 of a power of ten or more had the right sign. The check of ωB97M-V, whose marks were 2 powers of ten, 50% and 85%, was missed. For the 270 with a ligand that we class, like this one, as binding by one donor, the mean error was +0.3, with a standard deviation of 1.9. For the 16 with this case's charges, the mean error was −0.1, with a standard deviation of 2.0. For the 39 with this ligand, the mean error was −1.0, with a standard deviation of 2.0. Too few have this ion to give an error for those.", "scatter": "Independent searches of one solute's outer waters scatter by about 6 kJ/mol, which here is a standard deviation of about 1.5 in the value.", "log₁₀ K of binding": {"ωB97M-V": -4.3, "PBE0-D3(BJ)": -4.4, "r²SCAN-D4": -5.2, "CCSD(T)": -3.1}, "agreement": "The 4 methods agree in sign, and span 2.1, or 49% of ωB97M-V's value. They share the structures and the model of the water, whose errors aren't in that spread."}, {"model": "with no outer waters", "equation": "[TiCl₄(H₂O)₂] + Cl⁻ ⇌ [TiCl₅(H₂O)]⁻ + H₂O", "known_error": "Against 553 binding constants that were measured, or follow from measured constants, ωB97M-V's values with no outer waters were 9.3 powers of ten off on average (185% of their mean size), with a mean error of +9.3. The other methods' average misses were: PBE0-D3(BJ) 10.0, r²SCAN-D4 10.1, LC-ωPBE-D3(BJ) 10.4, CCSD(T) 9.1 (on 188). Between like-charged cases that differ only in the ion or the ligand, the 2741 changes were off by 121% of their measured mean size, and 93% of the 1754 of a power of ten or more had the right sign. Within one oxidation state, the 2708 changes were off by 120% of their measured mean size, and 93% of the 1736 of a power of ten or more had the right sign. The check of ωB97M-V, whose marks were 2 powers of ten, 50% and 85%, was missed. For the 270 with a ligand that we class, like this one, as binding by one donor, the mean error was +6.9, with a standard deviation of 5.1. For the 16 with this case's charges, the mean error was +8.7, with a standard deviation of 4.2. For the 39 with this ligand, the mean error was +8.3, with a standard deviation of 4.2. Too few have this ion to give an error for those.", "log₁₀ K of binding": {"ωB97M-V": 5.7, "PBE0-D3(BJ)": 6.5, "r²SCAN-D4": 6.1, "LC-ωPBE-D3(BJ)": 6.1, "CCSD(T)": 6.9}, "agreement": "The 5 methods agree in sign, and span 1.2, or 21% of ωB97M-V's value. They share the structures and the model of the water, whose errors aren't in that spread.", "in_another_continuum": {"ωB97M-V in C-PCM": 3.7}}], "free_energy's_parts_kJ_per_mol": {"ωB97M-V energy in a vacuum": -155.6, "ωB97M-V SMD solvation": 124.0, "B3LYP-D4 nuclear motion, with spin and symmetry": -0.8, "total with no outer waters": -32.3, "ωB97M-V change to the model with outer waters": 56.9, "total with 12 outer waters": 24.6}, "species": [{"species": "[TiCl₄(H₂O)₂]", "spin": "singlet", "coordination_number": 6, "shape": "octahedral", "opposite_each_other": ["Cl and Cl", "Cl and H₂O", "Cl and H₂O"], "bonds_to_the_centre": [{"donor": "Cl", "B3LYP-D4_lengths_Å": [2.249, 2.25, 2.306, 2.307], "ωB97M-V_bond_orders": [1.01, 1.01, 0.84, 0.83]}, {"donor": "H₂O", "B3LYP-D4_lengths_Å": [2.176, 2.177], "ωB97M-V_bond_orders": [0.3, 0.3]}], "ωB97M-V_charges_e": {"Ti": 1.09, "Cl, on average": -0.37, "H₂O, on average": 0.19}, "most_positive_proton": {"on": "O", "ωB97M-V_charge_e": 0.441, "B3LYP-D4_bond_length_Å": 0.972}, "ωB97M-V_levels_eV": {"highest filled": -10.635, "lowest empty": -1.481}, "ωB97M-V_dipole_D": 12.01, "ωB97M-V_SMD_solvation_energy_kJ_per_mol": -99.2, "CCSD_T1_diagnostic": 0.0243, "B3LYP-D4_zero_point_energy_kJ_per_mol": 142.1, "symmetry_number": 2, "searched": {"relaxations by the learned potential": 352, "constitutions ranked by DFT": 13, "forms that DFT began to relax": 9}, "its_clusters_with_outer_waters": [{"hydrogen_bonds_given_to_the_outer_waters": 4, "hydrogen_bonds_taken_from_them": 2, "ωB97M-V_charge_on_them_e": 0.34, "B3LYP-D4_bonds_to_the_centre_Å": {"Cl": [2.291, 2.292, 2.306, 2.345], "H₂O": [2.074, 2.111]}, "ωB97M-V_chemical_potential_less_that_with_no_outer_waters_kJ_per_mol": -18.1}]}, {"species": "Cl⁻", "spin": "singlet", "ωB97M-V_most_negative_donor's_charge_e": -1.0, "ωB97M-V_levels_eV": {"highest filled": -8.9, "lowest empty": 2.17}, "ωB97M-V_dipole_D": 0.0, "ωB97M-V_SMD_solvation_energy_kJ_per_mol": -269.7, "CCSD_T1_diagnostic": 0.0066, "B3LYP-D4_zero_point_energy_kJ_per_mol": 0.0, "symmetry_number": 1, "its_clusters_with_outer_waters": [{"hydrogen_bonds_given_to_the_outer_waters": 0, "hydrogen_bonds_taken_from_them": 4, "ωB97M-V_charge_on_them_e": -0.25, "ωB97M-V_chemical_potential_less_that_with_no_outer_waters_kJ_per_mol": -32.2}, {"hydrogen_bonds_given_to_the_outer_waters": 0, "hydrogen_bonds_taken_from_them": 4, "ωB97M-V_charge_on_them_e": -0.27, "ωB97M-V_chemical_potential_less_that_with_no_outer_waters_kJ_per_mol": -30.5}, {"hydrogen_bonds_given_to_the_outer_waters": 0, "hydrogen_bonds_taken_from_them": 4, "ωB97M-V_charge_on_them_e": -0.26, "ωB97M-V_chemical_potential_less_that_with_no_outer_waters_kJ_per_mol": -31.9}]}, {"species": "[TiCl₅(H₂O)]⁻", "spin": "singlet", "coordination_number": 6, "shape": "octahedral", "opposite_each_other": ["Cl and Cl", "Cl and Cl", "Cl and H₂O"], "bonds_to_the_centre": [{"donor": "Cl", "B3LYP-D4_lengths_Å": [2.268, 2.338, 2.339, 2.343, 2.354], "ωB97M-V_bond_orders": [0.97, 0.78, 0.78, 0.78, 0.75]}, {"donor": "H₂O", "B3LYP-D4_lengths_Å": [2.215], "ωB97M-V_bond_orders": [0.28]}], "ωB97M-V_charges_e": {"Ti": 1.04, "Cl, on average": -0.44, "H₂O": 0.17}, "most_positive_proton": {"on": "O", "ωB97M-V_charge_e": 0.434, "B3LYP-D4_bond_length_Å": 0.972}, "ωB97M-V_levels_eV": {"highest filled": -9.7, "lowest empty": -1.115}, "ωB97M-V_dipole_D": 6.12, "ωB97M-V_SMD_solvation_energy_kJ_per_mol": -214.1, "CCSD_T1_diagnostic": 0.0235, "B3LYP-D4_zero_point_energy_kJ_per_mol": 80.5, "symmetry_number": 4, "searched": {"relaxations by the learned potential": 528, "constitutions ranked by DFT": 14, "forms that DFT began to relax": 12}, "other_forms": [{"form": "[TiCl₅]⁻", "spin": "singlet", "shape": "trigonal bipyramidal", "donors": {"Cl": 5}, "free_energy_above_it_with_no_outer_waters_kJ_per_mol": {"ωB97M-V": 19.0, "PBE0-D3(BJ)": 12.2, "r²SCAN-D4": 15.1, "LC-ωPBE-D3(BJ)": 16.2}}], "B3LYP-D4_harmonic_wavenumbers_cm⁻¹": "80 100 111 126 165 169 171 176 188 189 226 251 304 318 327 353 480 626 1568 3729 3807", "B3LYP-D4_atoms_Å": "Ti 0.000 0.000 0.000; Cl -1.744 1.393 -0.712; Cl 0.872 1.540 1.419; Cl 1.633 -1.612 0.524; Cl -1.465 -1.023 1.510; Cl 1.223 0.590 -1.904; O -0.829 -1.527 -1.373; H -0.234 -1.836 -2.076; H -1.186 -2.327 -0.949", "its_clusters_with_outer_waters": [{"hydrogen_bonds_given_to_the_outer_waters": 2, "hydrogen_bonds_taken_from_them": 4, "ωB97M-V_charge_on_them_e": 0.05, "B3LYP-D4_bonds_to_the_centre_Å": {"Cl": [2.286, 2.333, 2.347, 2.361, 2.38], "H₂O": [2.098]}, "ωB97M-V_chemical_potential_less_that_with_no_outer_waters_kJ_per_mol": -1.7}], "the_first_cluster's_B3LYP-D4_atoms_Å": "Ti 0.000 0.000 0.000; Cl -2.171 0.506 -0.833; Cl 0.905 1.905 -0.882; Cl 2.018 -0.769 0.883; Cl -0.548 1.021 2.057; Cl 0.381 -1.315 -1.907; O -0.894 -1.686 0.873; H -0.918 -2.568 0.396; H -1.777 -1.609 1.342; O -2.264 -3.941 3.578; H -2.695 -3.202 3.086; H -2.497 -4.742 3.084; O 2.042 0.703 4.177; H 1.873 -0.193 4.569; H 1.389 0.781 3.459; O -3.208 -1.775 2.128; H -3.539 -0.987 2.586; H -3.900 -2.022 1.454; O -2.955 -2.614 -1.730; H -2.634 -1.701 -1.604; H -2.249 -3.172 -1.343; O 1.753 -1.845 5.151; H 2.635 -2.171 4.856; H 1.138 -2.237 4.488; O -4.905 -2.516 0.186; H -4.247 -2.622 -0.549; H -5.273 -3.401 0.329; O 1.741 -4.096 -0.476; H 2.066 -4.148 0.456; H 1.829 -3.158 -0.717; O 4.150 -2.676 3.949; H 4.329 -1.781 3.577; H 3.677 -3.173 3.247; O 0.268 -2.992 3.130; H -0.590 -3.438 3.334; H 0.047 -2.393 2.388; O -0.964 -4.057 -0.307; H 0.017 -4.200 -0.396; H -1.273 -4.713 0.337; O 2.504 -4.209 2.185; H 2.564 -5.131 2.481; H 1.657 -3.864 2.570; O 4.527 -0.002 3.206; H 4.541 0.131 2.246; H 3.637 0.324 3.492"}], "run_times": ["a search by a learned potential (OrbMol-v2, with a cheap continuum), with single points by B3LYP-D4 in C-PCM water in PySCF, 3 runs (3 to 15 atoms): 18 to 148 s each on 8 vCPUs (AMD EPYC).", "relaxation of the likeliest forms by B3LYP-D4 in C-PCM water, in PySCF, 3 runs (9 to 12 atoms): 175 to 297 s each on 8 vCPUs (AMD EPYC).", "a search by a learned potential (OrbMol-v2, with a cheap continuum), with single points and forces by B3LYP-D4 in C-PCM water in PySCF, 2 runs (15 to 17 atoms): 128 to 157 s each on 8 vCPUs (AMD EPYC).", "relaxation of the likeliest forms by B3LYP-D4 in C-PCM water, in PySCF (3 atoms): 17 s on 4 vCPUs (AMD EPYC).", "vibrations by B3LYP-D4 in C-PCM water, in PySCF, 2 runs (3 to 6 atoms): 5 to 130 s each on 4 vCPUs (AMD EPYC).", "def2-TZVPD single points in PySCF, in four functionals in SMD water, and in ωB97M-V also in C-PCM and a vacuum, 10 runs (1 to 11 atoms): 9 to 345 s each on 4 vCPUs (AMD EPYC).", "vibrations by B3LYP-D4 in C-PCM water, in PySCF, 2 runs (9 to 11 atoms): 131 to 133 s each on 16 vCPUs (AMD EPYC).", "a search for forms with more bound waters by a learned potential (OrbMol-v2, with a cheap continuum), with single points by B3LYP-D4 in C-PCM water in PySCF, 2 runs (12 to 14 atoms): 48 to 52 s each on 8 vCPUs (AMD EPYC, Intel Xeon).", "a search of outer waters by a learned potential (OrbMol-v2, with a cheap continuum), 5 runs (37 to 47 atoms): 419 to 733 s each on 32 vCPUs (AMD EPYC, Intel Xeon).", "relaxation with outer waters by B3LYP-D4 in C-PCM water, in PySCF, 7 runs (37 to 47 atoms): 310 to 1,272 s each on 16 vCPUs (AMD EPYC, Intel Xeon).", "a search of outer waters by a learned potential (OrbMol-v2, with a cheap continuum), with a closed-shell stand-in for the centre, 2 runs (45 to 47 atoms): 889 to 1,024 s each on 32 vCPUs (AMD EPYC).", "vibrations with outer waters by B3LYP-D4 in C-PCM water, in PySCF, 7 runs (37 to 47 atoms): 642 to 2,071 s each on 32 vCPUs (AMD EPYC, Intel Xeon).", "def2-TZVPD single points in PySCF, in three functionals in SMD water, 2 runs (45 to 47 atoms): 1,295 to 1,530 s each on 16 vCPUs (AMD EPYC, Intel Xeon).", "single point by B3LYP-D4 in C-PCM water, in PySCF (1 atoms): 11 s on 4 vCPUs (AMD EPYC).", "def2-TZVPD single points in PySCF, in three functionals in SMD water, 3 runs (37 atoms): 535 to 639 s each on 8 vCPUs (AMD EPYC, Intel Xeon).", "a search by a learned potential (OrbMol-v2, with a cheap continuum and a closed-shell stand-in for the centre), with single points and forces by B3LYP-D4 in C-PCM water in PySCF (12 atoms): 155 s on 8 vCPUs (AMD EPYC)."]}